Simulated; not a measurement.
{"formula": "Cs2KCu2Cl6", "space_group": "C2/m", "property": "magnetic ground state among collinear orders", "method": {"name": "r²SCAN+rVV10", "program": "dft", "known_error": "On oxides and halides that come out as metals without a U in our tests, it told rightly whether a magnet has a net moment or is an antiferromagnet in 25 of 44, and gave moments to 32 of 38 that have no magnetic order. Its competing phases and elements may have used any of our builds. Put on one zero, their energies agreed within 0.13 meV per atom in nine of ten, but about one magnetic run in fifty ended in another state."}, "notes": ["The moments are spins alone, and a site's is that within a sphere whose radius is about 0.4 of its atom's shortest bond.", "A label such as Cl2 counts that element's sites, in the structure's order.", "r²SCAN binds monovalent Cu in halides too weakly against divalent Cu and the metal, by 0.3 to 0.5 eV for each Cu atom in our tests against measurement. So it makes the real CuCl, CuBr and CuI unstable, and halides with less Cu too stable.", "Without a U, r²SCAN+rVV10 can turn an insulating oxide or halide with moments into a metal.", "r²SCAN+rVV10 can give a metal moments that are too large, or that the real one lacks, and can choose the wrong order."], "caution": "Some of these results are doubtful; see the notes after them.", "structure": {"cell": {"a": 13.093, "b": 7.253, "c": 8.104, "beta": 117.42}, "sites": [["Cs", "4i", 0.2202, 0, 0.7121], ["K", "2a", 0, 0, 0], ["Cu", "4i", 0.4475, 0, 0.3001], ["Cl", "4i", 0.2602, 0, 0.1792], ["Cl", "8j", 0.0519, 0.2561, 0.3223]], "relaxed_in": "r²SCAN+rVV10", "starting_structure": "a calculated one from the Alexandria database"}, "values": {"magnetic_order": "ferromagnetic", "kind_of_order_is_decided_in_this_method": false, "net_moment_μB_per_formula_unit": 1.0, "magnetisation_T": 0.034, "site_moments_μB": {"Cu": 0.34, "Cl2": 0.05}, "spin_polarisation_at_fermi_level_percent": -100, "whole_band_gap_of_the_insulating_spin_eV": 4.16, "list_of_orders": [{"order": "parallel spins", "energy_meV_per_magnetic_atom": 0}, {"order": "spins opposed in none of the Cu–Cu pairs at 2.88 Å, all at 5.63 Å and all at 6.36 Å", "energy_meV_per_magnetic_atom": 0.1}, {"order": "spins opposed in none of the Cu–Cu pairs at 2.88 Å, none at 5.63 Å and all at 6.36 Å", "energy_meV_per_magnetic_atom": 0.3}, {"order": "spins opposed in none of the Cu–Cu pairs at 2.88 Å, all at 5.63 Å and none at 6.36 Å", "energy_meV_per_magnetic_atom": 0.4}, {"order": "spins opposed in all of the Cu–Cu pairs at 2.88 Å, none at 5.63 Å and all at 6.36 Å", "energy_meV_per_magnetic_atom": 1.1}]}, "ground_state": {"method": "r²SCAN+rVV10", "program": "dft", "energy_above_hull_meV_per_atom": 49}, "notes_on_the_results": {"notes": ["By their coarse meshes of k-points, the list's energies can be several meV off.", "The polarisation is averaged over about 0.1 eV, and is negative since it favours the minority spin.", "The crystal's relaxation moved far from the starting structure.", "The magnetic order is undecided, since the lowest states are too close to rank with confidence. One of them has opposed spins and no net moment, and the values are for another.", "This is the lowest state found from 19 collinear starts. The list's distances and energies, per Cu, are from rougher runs with fewer k-points, on the structure relaxed from parallel spins. With the full k-points, and relaxed only where that promised a gain, the best other state lies 0.1 meV per Cu higher. The list leaves out further states, from +1.1 up.", "The ground state's Fermi level lies about 0.2 eV above a gap of about 0.5 eV, with 1 electron between them for every 11 atoms, and about 0.2 eV below a gap of about 3.3 eV, with 1 hole between them for every 11 atoms. It is a half-metal, with its gap in the majority spin."]}}